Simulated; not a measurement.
{"formula": "CuSc6S5", "space_group": "C2/m", "property": "relaxed structure and formation energy", "method": {"name": "r²SCAN", "program": "dft", "known_error": "On compounds other than oxides and halides in our tests, it missed measured formation enthalpies by 0.06 eV per atom and volumes by 1.6% on average. Its competing phases and elements may have used any of our builds. Put on one zero, their energies agreed within 0.13 meV per atom in nine of ten, but about one magnetic run in fifty ended in another state."}, "notes": ["A learned potential took the relaxation's first steps, and DFT finished it. No distortion of lower symmetry was looked for, except any that an order of spins or orbitals brings, so the crystal may be unstable against one.", "The hull is built from a list of measured and predicted phases of these elements, in the same method. Most of those were relaxed by a learned potential and then loosely by DFT, which in a few left the potential's cell as it was.", "In our tests the cohesive energies of 22 transition metals missed by 0.4 eV per atom on average, and a compound carries its elements' errors in proportion.", "The states at the Fermi level are averaged over about 0.1 eV.", "A label such as Sc1 counts that element's sites, in the structure's order.", "The formation energy is relative to fcc Cu, hcp Sc (ferromagnetic in r²SCAN, unlike the real metal; the moments lower that metal by about 40 meV per Sc atom) and orthorhombic S₈.", "Our list of phases has no other structure of this formula, so none was compared."], "values": {"formation_energy_eV_per_atom": -1.798, "energy_above_hull_meV_per_atom": 16, "cohesive_energy_eV_per_atom": 5.37, "band_gap_eV": 0.0, "states_at_fermi_level_per_eV_per_atom": 0.36, "unenhanced_sommerfeld_coefficient_mJ_per_K2_per_mol_of_atoms": 0.84, "density_g_per_cm3": 3.83, "volume_Å3_per_atom": 17.85, "magnetic_order": "none", "dimensions_of_bonding": 3, "is_polar": false, "nearest_neighbours_Å": {"Cu–Sc": 2.58, "Sc–S": 2.61}, "neighbours": {"Cu": "6 Sc at 2.58 Å [octahedron]", "Sc1": "1 Cu at 2.58 Å, 5 S (2 at 2.61, 2 at 2.64 and 1 at 2.65 Å) and 12 Sc at 3.64 to 3.73 Å", "Sc2": "1 Cu at 2.58 Å, 5 S (3 at 2.61 and 2 at 2.62 Å) and 12 Sc at 3.64 to 3.76 Å", "S1": "6 Sc (4 at 2.62 and 2 at 2.65 Å)", "S2": "6 Sc at 2.61 Å", "S3": "6 Sc (2 at 2.61, 2 at 2.62 and 2 at 2.64 Å)"}, "lowest_mixture_of_other_formulas": [{"formula": "ScS", "space_group": "P6_3/mmc", "share_of_atoms": 0.833, "formation_energy_eV_per_atom": -2.123, "structure_is_by_analogy": true}, {"formula": "ScCu", "space_group": "Pm-3m", "share_of_atoms": 0.167, "formation_energy_eV_per_atom": -0.27, "structure_is_from": "the Materials Project"}], "energy_above_that_mixture_meV_per_atom": 16}, "structure": {"cell": {"a": 6.401, "b": 11.092, "c": 6.4, "beta": 109.44}, "sites": [["Cu", "2a", 0, 0, 0], ["Sc", "4i", 0.2471, 0, 0.7538], ["Sc", "8j", 0.2538, 0.335, 0.7541], ["S", "2d", 0, 0.5, 0.5], ["S", "4g", 0, 0.3341, 0], ["S", "4h", 0, 0.1696, 0.5]], "relaxed_in": "r²SCAN", "before_relaxation": {"source": "a calculated one from the Alexandria database", "space_group": "C2/m", "cell": {"a": 6.406, "b": 11.125, "c": 6.404, "beta": 109.58}, "sites": [["Cu", "2a", 0, 0, 0], ["Sc", "4i", 0.2516, 0, 0.7496], ["Sc", "8j", 0.2498, 0.3317, 0.7507], ["S", "2d", 0, 0.5, 0.5], ["S", "4g", 0, 0.3344, 0], ["S", "4h", 0, 0.1678, 0.5]]}}, "notes_on_the_results": {"notes": ["Through its 5 S, each Sc shares edges with 8 Sc, and corners with 9 Sc (Sc–S–Sc 88 to 180°). That count leaves out Cu.", "The relaxed crystal is itself among the listed phases, one from Alexandria.", "No lower state came from starting with parallel spins."]}, "run_times": {"relaxation_and_ground_state": ["The learned potential PET-MAD, first guess at the structure, which DFT may not use (12 atoms): 16 s on 4 vCPUs (AMD EPYC).", "r²SCAN single point, 2 runs (12 atoms): 15 s (180 k-points, light settings) and 26 s (36 k-points, spin-polarised) on 4 vCPUs (AMD EPYC).", "r²SCAN single point, 3 runs (12 atoms): from 10 s to 15 s (both of those: 180 k-points, spin-polarised, light settings) on 16 vCPUs (AMD EPYC), summing to 39 s.", "r²SCAN relaxation (12 atoms, 192 k-points, 5 steps): 13 s on 16 vCPUs (AMD EPYC).", "r²SCAN single point with band energies (12 atoms, 6×6×6 k-mesh, bands at 306 k-points): 14 s on 16 vCPUs (AMD EPYC).", "Together these used 21 vCPU-minutes."]}}